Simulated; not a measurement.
{"formula": "C12H14AgF6N6Sb", "space_group": "C2/c", "property": "effective masses", "method": {"name": "r²SCAN+rVV10 without spin–orbit coupling or phonons, as the bare bands' conductivity masses, averaged over each edge's carriers at 300 K", "program": "The DFT code and BoltzTraP2 26.3.1"}, "notes": ["A carrier's mass is the harmonic mean over directions.", "The distance to the next band is the least at one k-point, among the states within 0.1 eV of the edge.", "Values are capped at 50 mₑ. A heavier mass is only rough, and the interpolation's noise can make it far too light.", "Coordinates of k are in the reciprocal axes of the conventional cell.", "The remaining notes are on the crystal's structure and ground state.", "r²SCAN+rVV10 puts Cu's and Ag's filled d levels too high, so such a compound's gap is typically 0.6 to 1.1 eV too narrow, and can close."], "caution": "Some of these results are doubtful; see the notes after them.", "values": {"electron_mass_mₑ": 6.2, "electron_masses_by_direction_mₑ": {"along b": 2.3, "at 2° from a": 26, "at 2° from the normal to the ab plane": "over 50"}, "electron_density_of_states_mass_mₑ": 8.2, "effective_density_of_conduction_states_at_300_K_per_cm3": 5.9e+20, "conduction_bottom_at": "zone-boundary point k = (0.5, 0.5, −0.5)", "distance_to_the_next_conduction_band_eV": 0.0, "hole_mass_mₑ": 8.9, "hole_masses_by_direction_mₑ": {"along a": 3.8, "along b": 15, "normal to the ab plane": "over 50"}, "hole_density_of_states_mass_mₑ": 12, "effective_density_of_valence_states_at_300_K_per_cm3": 1e+21, "valence_top_at": "Γ", "distance_to_the_next_valence_band_eV": 0.0}, "structure": {"cell": {"a": 15.161, "b": 6.679, "c": 15.936, "beta": 107.02}, "sites": [["Ag", "4c", 0.25, 0.25, 0], ["Sb", "4e", 0, 0.5571, 0.25], ["C", "8f", 0.0418, 0.042, 0.4331], ["C", "8f", 0.0558, 0.1133, 0.0736], ["C", "8f", 0.1505, 0.18, 0.5674], ["C", "8f", 0.1653, 0.3552, 0.5235], ["C", "8f", 0.231, 0.0317, 0.3483], ["C", "8f", 0.2497, 0.2006, 0.3061], ["N", "8f", 0.0971, 0.0251, 0.5246], ["N", "8f", 0.1921, 0.1582, 0.6536], ["N", "8f", 0.2242, 0.4946, 0.5662], ["H", "8f", 0.0376, 0.1072, 0.9042], ["H", "8f", 0.0541, 0.2628, 0.0452], ["H", "8f", 0.0743, 0.1387, 0.3961], ["H", "8f", 0.0971, 0.1173, 0.1419], ["H", "8f", 0.1299, 0.3854, 0.4553], ["H", "8f", 0.1822, 0.0812, 0.815], ["H", "8f", 0.2165, 0.2201, 0.2365], ["F", "4e", 0, 0.2739, 0.25], ["F", "4e", 0, 0.8401, 0.25], ["F", "8f", 0.0349, 0.4483, 0.645], ["F", "8f", 0.1254, 0.4381, 0.82]], "relaxed_in": "r²SCAN+rVV10", "starting_structure": "a measured one from the Crystallography Open Database"}, "ground_state": {"method": "r²SCAN+rVV10", "program": "dft", "energy_above_hull_meV_per_atom": 241, "magnetic_order": "none"}, "notes_on_the_results": {"notes": ["Electrons, whose edge lies at the zone-boundary point k = (0.5, 0.5, −0.5): 2.27 mₑ along b, 25.8 at 2° from a and 250 at 2° from the normal to the ab plane, with a harmonic mean of 6.20. Their density-of-states mass, with all bands and valleys, is 8.23 mₑ. At the edge's own wavevector, the next band lies 0.05 eV higher. Among the states within 0.1 eV of the edge, that vertical distance falls to zero.", "The valence band comes within 0.02 eV of its top at the zone-boundary point k = (0.5, 0.5, −0.5) too.", "Holes, whose edge lies at Γ: 3.78 mₑ along a, 14.6 along b and 390 normal to the ab plane, with a harmonic mean of 8.94. Their band comes within 0.02 eV of that edge at the zone-boundary point k = (0.5, 0.5, −0.5), where the gap counts as direct. Their density-of-states mass, with all bands and valleys, is 11.8 mₑ. At the edge's own wavevector, the next band lies 0.02 eV lower. Among the states within 0.1 eV of the edge, that vertical distance falls to zero.", "The remaining notes are on the crystal's structure and ground state.", "Its volume ends 5% smaller than in the measured structure from which it began. The calculation leaves out thermal and zero-point expansion."], "on_the_method": {"known_error": "We have no test on bands as narrow as its electrons' and holes', whose masses depend strongly on the functional, and whose real carriers often hop as small polarons."}}, "run_times": {"this_property": ["r²SCAN+rVV10 single point with band energies, 5 runs (80 atoms, 15 k-points): from 22 s (bands at 23 k-points) to 3.1 min (bands at 320 k-points) on 16 vCPUs, summing to 7.4 min.", "BoltzTraP2, band interpolation and Boltzmann transport (80 atoms, 8 bands, 218 irreducible k-points): 4 s on 4 vCPUs (AMD EPYC).", "Together these used 2.0 vCPU-hours."]}}